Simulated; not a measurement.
{"formula": "Na4WO5", "space_group": "P-1", "property": "electric field gradients and quadrupole couplings", "method": {"name": "r²SCAN", "program": "our DFT code", "known_error": "In our tests on 74 crystals, 83 quadrupole couplings of various elements lay typically 10% from the measured ones, and within 25% four times in five, though small ones can be far off."}, "notes": ["The gradients are for atoms at rest. Vzz is the tensor's principal value of largest size. A coupling is the size of eQVzz/h, for the isotope's tabulated quadrupole moment Q (Stone, IAEA, INDC(NDS)-0833, 2021). A site's number counts its element's sites in the structure's order.", "Spin–orbit coupling is left out, which can move the gradients at and beside W. In our tests it moved some heavy elements' by next to nothing, and Bi's in Bi₂Se₃ by over half.", "We haven't compared a gradient at W with measurement, so the known error doesn't cover it.", "The remaining notes are on the crystal's structure and ground state.", "In a wide-gap oxide of Ti, V, Nb, Ta, Mo or W, the gap in r²SCAN is typically 0 to 15% below the measured edge of absorption, by our tests."], "caution": "Some of these results are doubtful; see the notes after them.", "structure": {"cell": {"a": 5.635, "b": 5.657, "c": 8.425, "alpha": 101.3, "beta": 109.23, "gamma": 102.13}, "sites": [["Na", "1a", 0, 0, 0], ["Na", "1g", 0, 0.5, 0.5], ["Na", "2i", 0.1947, 0.4873, 0.9042], ["Na", "2i", 0.1977, 0.0019, 0.3974], ["Na", "2i", 0.378, 0.49, 0.2918], ["W", "2i", 0.3974, 0.9978, 0.793], ["O", "2i", 0.0642, 0.7796, 0.7585], ["O", "2i", 0.2402, 0.2107, 0.6841], ["O", "2i", 0.2602, 0.7864, 0.1563], ["O", "2i", 0.4076, 0.7802, 0.5995], ["O", "2i", 0.4222, 0.1923, 0.0363]], "relaxed_in": "r²SCAN", "starting_structure": "a calculated one from the Materials Project"}, "values": {"sites": {"Na1": {"Vzz_1e21_V_per_m2": -1.44, "asymmetry": 0.47, "Vzz_axis": "at 34° to its shortest bond (to O)", "isotope": "23Na", "quadrupole_coupling_size_MHz": 3.62, "highest_NQR_line_MHz": 1.88}, "Na2": {"Vzz_1e21_V_per_m2": 2.31, "asymmetry": 0.77, "Vzz_axis": "at 87° to its shortest bond (to O)", "isotope": "23Na", "quadrupole_coupling_size_MHz": 5.8, "highest_NQR_line_MHz": 3.18}, "Na3": {"Vzz_1e21_V_per_m2": -1.08, "asymmetry": 0.35, "Vzz_axis": "at 24° to its shortest bond (to O)", "isotope": "23Na", "quadrupole_coupling_size_MHz": 2.71, "highest_NQR_line_MHz": 1.38}, "Na4": {"Vzz_1e21_V_per_m2": -0.76, "asymmetry": 0.94, "Vzz_axis": "at 23° to its shortest bond (to O)", "isotope": "23Na", "quadrupole_coupling_size_MHz": 1.9, "highest_NQR_line_MHz": 1.08}, "Na5": {"Vzz_1e21_V_per_m2": 1.67, "asymmetry": 0.81, "Vzz_axis": "at 89° to its shortest bond (to O)", "isotope": "23Na", "quadrupole_coupling_size_MHz": 4.2, "highest_NQR_line_MHz": 2.32}, "W": {"Vzz_1e21_V_per_m2": -24.5, "asymmetry": 0.21}, "O1": {"Vzz_1e21_V_per_m2": 1.21, "asymmetry": 0.3, "isotope": "17O", "quadrupole_coupling_size_MHz": 0.746, "highest_NQR_line_MHz": 0.22}, "O2": {"Vzz_1e21_V_per_m2": -2.68, "asymmetry": 0.79, "isotope": "17O", "quadrupole_coupling_size_MHz": 1.66, "highest_NQR_line_MHz": 0.454}, "O3": {"Vzz_1e21_V_per_m2": 1.26, "asymmetry": 0.47, "isotope": "17O", "quadrupole_coupling_size_MHz": 0.777, "highest_NQR_line_MHz": 0.224}, "O4": {"Vzz_1e21_V_per_m2": -3.08, "asymmetry": 0.63, "isotope": "17O", "quadrupole_coupling_size_MHz": 1.9, "highest_NQR_line_MHz": 0.536}, "O5": {"Vzz_1e21_V_per_m2": -4.1, "asymmetry": 0.3, "isotope": "17O", "quadrupole_coupling_size_MHz": 2.54, "highest_NQR_line_MHz": 0.749}}}, "ground_state": {"method": "r²SCAN", "program": "our DFT code", "energy_above_hull_meV_per_atom": 0, "magnetic_order": "none"}, "notes_on_the_results": {"notes": ["Where the asymmetry is near 1, Vzz's sign and axis say little.", "The remaining notes are on the crystal's structure and ground state.", "An estimate puts this formula's other structure higher. It rests on a stored DFT result in VASP's r²SCAN+rVV10, shifted by a fit to the scale of our DFT code's r²SCAN. Only the shift depends on a structure that a learned potential relaxed."]}, "run_times": {"this_property": ["Our DFT code, r²SCAN single point with electric field gradients (20 atoms, 196 k-points): 12 s on 16 vCPUs (AMD EPYC)."]}}